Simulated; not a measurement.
{"formula": "CaMnTi(PO4)3", "space_group": "Cc", "property": "refractive index and optical absorption", "method": {"name": "r²SCAN+U by independent particles, moved to HSE06's gap, without excitons, local fields, phonons or spin–orbit coupling", "program": "dft", "known_error": "We have no test on magnets, and in our tests on 54 other crystals with direct gaps over 1.2 eV, it missed the refractive index measured below the gap by 3% on average."}, "notes": ["The onsets share the error of HSE06's gap. In our tests on 44 magnetic insulators of 3d metals, HSE06 missed the measured gap, mostly an edge of absorption, by 0.7 eV on average, and was usually too wide.", "Coordinates of k are in the reciprocal axes of the conventional cell.", "The remaining notes are on the crystal's structure and ground state.", "In our tests on oxides, the gap in r²SCAN with a U missed measured ones by 0.5 eV on average, and was about as often too wide as too narrow.", "r²SCAN+U can choose the wrong magnetic order, or give one to a crystal that really has none."], "caution": "Some of these results are doubtful; see the notes after them.", "values": {"refractive_index_at_long_wavelengths": 1.79, "electronic_permittivity": 3.19, "refractive_index_at_589_nm": 1.85, "refractive_index_at_589_nm_by_polarisation": {"at 5° from a": 1.82, "along b": 1.86, "nearly perpendicular to the ab plane": 1.87}, "birefringence_at_long_wavelengths": 0.046, "birefringence_at_589_nm": 0.052, "abbe_number": null, "onset_of_direct_absorption_at_1_per_μm_eV": 2.76, "onset_above_band_gap_eV": 0.1, "onset_of_direct_absorption_at_10_per_μm_eV": 3.28, "direct_absorption_at_589_nm_per_μm": 0, "efficiency_of_an_ideal_solar_cell_0.5_μm_thick_by_direct_absorption_percent": 7.3}, "structure": {"cell": {"a": 14.923, "b": 8.519, "c": 8.888, "beta": 125.41}, "sites": [["Ca", "4a", -0.002, 0.2456, 0.0003], ["Mn", "4a", 0.1442, 0.2452, 0.4345], ["Ti", "4a", 0.3532, 0.2516, 0.0531], ["P", "4a", 0.1022, 0.1023, 0.7462], ["P", "4a", 0.2464, 0.463, 0.2327], ["P", "4a", 0.3939, 0.1043, 0.745], ["O", "4a", 0.0101, 0.1835, 0.748], ["O", "4a", 0.0908, 0.1287, 0.5694], ["O", "4a", 0.0924, 0.0765, 0.2599], ["O", "4a", 0.1645, 0.3558, 0.2297], ["O", "4a", 0.1834, 0.4343, 0.5618], ["O", "4a", 0.2109, 0.1651, 0.9186], ["O", "4a", 0.2906, 0.1635, 0.5683], ["O", "4a", 0.3127, 0.4372, 0.9122], ["O", "4a", 0.3343, 0.3644, 0.2347], ["O", "4a", 0.3981, 0.1456, 0.9187], ["O", "4a", 0.4016, 0.0767, 0.2448], ["O", "4a", 0.4903, 0.1757, 0.7513]], "relaxed_in": "r²SCAN+U (U = 1.7 eV on Mn and 1.4 eV on Ti)", "starting_structure": "a calculated one from the Materials Project"}, "ground_state": {"method": "r²SCAN+U", "program": "dft", "energy_above_hull_meV_per_atom": 15, "magnetic_order": "ferromagnetic"}, "notes_on_the_results": {"notes": ["Every transition is moved up by 1.62 eV, which makes the least direct gap 2.67 eV, as in HSE06. That is also its band gap.", "The transition across r²SCAN+U's least direct gap, at the zone-boundary point k = (1, 0, 0), is forbidden or nearly so: its Kane energy 2|p|²/m is under 0.01 eV. The first transition at that point whose mean Kane energy is 1 eV or more lies 2.87 eV higher.", "Some polarisation reaches 1 per μm at 2.72 eV, and at 3.21 eV all of them do, a spread of 0.49 eV. The first polarisation lies at 3° from c and the last nearly perpendicular to the bc plane, 88° apart.", "Up to 10 eV, the mean ε₂, smoothed by 0.1 eV, has 5 peaks, of which the lowest in energy and the most prominent are 1.8 at 3.4 eV, 2.6 at 5.6 eV, 2.0 at 7.0 eV and 1.6 at 8.5 eV.", "The mean index rises by 0.0722 from 656 to 486 nm, for an Abbe number of 11.8, which doesn't count, since the crystal absorbs at or near those wavelengths.", "Sunlight (AM1.5G) offers 4.3 mA/cm² above the band gap of 2.67 eV, of which a film 500 nm thick on a mirror, with no reflection at its front, absorbs 3.4. With only the radiative loss of a perfect absorber with that gap, a film's efficiency would be 7.3%. That is as uncertain as the absorption near the edge.", "The shift exceeds the gap that it corrects, so the strength of the absorption near the edge is uncertain. Where that absorption is strong, the index is uncertain too, even at long wavelengths. In a magnet one shift for all transitions is crude, and those within an ion's own shell, which colour many such crystals, are missing.", "The remaining notes are on the crystal's structure and ground state.", "The gap depends on the magnetic order: on the k-points of the final runs in r²SCAN+U, an order with opposed spins at +4.4 meV per Mn has a gap about 0.4 eV wider than the given order's."]}, "run_times": {"this_property": ["HSE06 single point with band energies (36 atoms, 16 k-points, bands at 3 k-points, spin-polarised): 70 s on 16 vCPUs (AMD EPYC 9R45).", "r²SCAN+U single point with independent-particle optics (36 atoms, 120 k-points, 60-point k-mesh for the optics, 260 bands, k·p interpolation between the k-points, spin-polarised): 3.7 min on 16 vCPUs (AMD EPYC).", "r²SCAN+U single point with independent-particle optics (36 atoms, 120 k-points, 1 k-point for the optics, 76 empty bands, spin-polarised): 3.3 min on 16 vCPUs (AMD EPYC).", "Together these used 2.2 vCPU-hours."]}}